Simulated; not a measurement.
{"reaction": "TiMe4 → TiMe3 + Me", "what": "Loss of Me from tetramethyltitanium as a radical, in the gas", "ligands": {"Me": "methyl"}, "about": "Each species is calculated as one uncharged molecule in vacuum, in its lowest form found, whatever its form in a real solid, liquid or vapour. Molecules are chosen to fill series, and some have never been made.", "series": ["Loss of Me from MMe4 as a radical, in the gas", "Loss of X from TiX4 as a radical, in the gas", "Loss of Me from TiMe3Z as a radical, in the gas", "Loss of Me from TiMeZ3 as a radical, in the gas", "Loss of Me from TiMeₙCp₄₋ₙ as a radical, in the gas", "Loss of Me from TiMeₙ as a radical, in the gas"], "method": {"program": "The DFT code, in Gaussian basis sets, with all electrons and scalar relativity (X2C).", "structures": "Shapes, conformers and spins were searched with the learned potential OrbMol-v2. The lowest few of each spin were then relaxed in PBE0-D3(BJ), which also gave the harmonic vibrations. That used x2c-TZVPPall on C and H, and the energies' basis on other atoms.", "energies": "Single points on those structures, each with a search for lower electronic states, in x2c-TZVPPall (quadruple zeta from K on) with added diffuse functions, and with no counterpoise correction. Open shells are unrestricted, and so is a singlet where that lowers it. Each species has the spin that is lowest in ωB97M-V, which is the main method. ωB97M(2) is a double hybrid. Its second-order term can fail badly for a partly filled d shell, above all in the first row.", "CCSD(T)": "On restricted Hartree–Fock orbitals, in x2c-TZVPPall, plus MP2's change on going to x2c-QZVPPall with added diffuse functions. Hf to Hg instead have cc-pwCVTZ-PP and cc-pwCVQZ-PP, with core potentials. The valence is correlated, with any shells just under it, and the rest is frozen. It isn't extrapolated to a complete basis.", "thermal_terms": "An ideal gas at 1 bar, of rigid rotors with PBE0-D3(BJ)'s unscaled harmonic vibrations. The entropy of modes under about 100 cm⁻¹ is damped by Grimme's formula. Only one conformer counts, so entropies and free energies of floppy molecules are rough. All the methods share these terms, and the spin–orbit shift.", "charges_and_bond_orders": "Intrinsic charges and spin populations come from the DFT code's own form of intrinsic atomic orbitals, and bond orders are Wiberg–Mayer indices in similar orbitals.", "spin_orbit_coupling": "Only degenerate radicals' first-order lowering is counted, from their PBE0 orbitals, or for a free atom from the DFT code's built-in PBE atom."}, "check_against_measurements": "On 30 measured transition metals' bond enthalpies (nearly all to F, Cl or methyl, and none of them to Zr or Hf), ωB97M-V is off by a mean of 18 kJ/mol (4.8%), and passes the marks that were set beforehand. Its changes between like molecules are 23% off, and 47 of the 49 clear ones have the right sign. The other methods' mean errors are PBE0-D3(BJ) 3.7%, r²SCAN-D4 6.2%, ωB97M(2) 5.3%, CCSD(T) 3.8% on 25. CCSD(T)'s leaves out 1 case with a free Cu atom or opposed spins, withheld by a rule made after this check showed that such values can be far off.", "check_of_the_search": "Of 139 random reactions that were searched again, with 2.5 times the effort and other random starts, 0 of 263 species and 2 of 32 saddles came out over 4 kJ/mol lower. The largest fall in a barrier was 41 kJ/mol (13%). The reaction enthalpies moved by a mean of 0.1 kJ/mol (0.04%). That leaves out 1 whose repeat hadn't ended.", "products_less_reactants": {"enthalpy_at_298_K_kJ_per_mol": {"ωB97M-V": 255.4, "PBE0-D3(BJ)": 255.0, "r²SCAN-D4": 262.1, "ωB97M(2)": 264.1, "CCSD(T)": 267.8}, "agreement": "The 5 values agree on its sign. They span 13 kJ/mol, or 5% of ωB97M-V's.", "its_parts_kJ_per_mol": {"ωB97M-V electronic energy": 265.7, "spin–orbit shift": 0.0, "PBE0-D3(BJ) zero-point energy": -13.9, "heating to 298 K": 3.6}, "PBE0-D3(BJ)_entropy_at_298_K_J_per_mol_K": 163, "ωB97M-V_Gibbs_energy_at_1_bar_kJ_per_mol": {"298 K": 207, "500 K": 173, "700 K": 139}, "D3(BJ)_dispersion's_part_of_PBE0's_value_kJ_per_mol": 9.5}, "the_broken_bond_in_PBE0-D3(BJ)": {"ligand": "Me", "distances_Å": {"Ti–C": 2.063}, "bond_order": 0.9, "relaxed_force_constant_N_per_m": 195, "ligand's_intrinsic_charge_e": -0.36, "ligand's_Bader_charge_e": -0.49, "electronic_energy_to_part_the_unrelaxed_fragments_kJ_per_mol": 311, "their_relaxation_afterwards_kJ_per_mol": {"the rest": -12, "the ligand": -33}}, "ceilings_on_the_rate": {"method": "A rough ceiling, as no path was searched: the equilibrium constant, times the rate at which the two products would rejoin if every collision of hard spheres 5 Å across did so, and at most kT/h. A barrier to rejoining, a change of spin or the need to line up makes the real rate lower, perhaps by powers of ten. It's the forward rate alone, in the high-pressure limit, so a small molecule at a reactor's pressure can be far slower, and a surface far faster. The rates aren't checked against measurements, and an error of 10 kJ/mol changes one 8-fold at 300 °C. The methods share their entropies, whose error can be tenfold too, and isn't in the spread.", "200 °C": {"log10_of_the_rate_per_s": {"ωB97M-V": -9.6, "PBE0-D3(BJ)": -9.5, "r²SCAN-D4": -10.3, "ωB97M(2)": -10.5, "CCSD(T)": -10.9}, "spread_across_methods_in_powers_of_ten": 1.4, "in_ωB97M-V": {"set_by": "the products' parting", "ΔH_kJ_per_mol": 255, "log10_of_the_prefactor_of_exp(−ΔH/RT)_per_s": 18.6}}, "300 °C": {"log10_of_the_rate_per_s": {"ωB97M-V": -4.7, "PBE0-D3(BJ)": -4.6, "r²SCAN-D4": -5.3, "ωB97M(2)": -5.4, "CCSD(T)": -5.8}, "spread_across_methods_in_powers_of_ten": 1.2, "in_ωB97M-V": {"set_by": "the products' parting", "ΔH_kJ_per_mol": 254, "log10_of_the_prefactor_of_exp(−ΔH/RT)_per_s": 18.5}}, "400 °C": {"log10_of_the_rate_per_s": {"ωB97M-V": -1.2, "PBE0-D3(BJ)": -1.2, "r²SCAN-D4": -1.7, "ωB97M(2)": -1.9, "CCSD(T)": -2.2}, "spread_across_methods_in_powers_of_ten": 1.0, "in_ωB97M-V": {"set_by": "the products' parting", "ΔH_kJ_per_mol": 253, "log10_of_the_prefactor_of_exp(−ΔH/RT)_per_s": 18.4}}}, "species": [{"species": "TiMe4", "name": "tetramethyltitanium", "formula": "C4H12Ti", "spin": "singlet", "starts_relaxed": {"by the learned potential": 16, "by DFT, until clearly higher": 1}, "in_PBE0-D3(BJ)": {"bonds_to_the_centre": [{"ligand": "Me", "count": 4, "distances_Å": {"Ti–C": 2.063}, "bond_order": 0.9, "relaxed_force_constant_N_per_m": 195, "ligand's_intrinsic_charge_e": -0.36}], "angles_degrees": {"C–Ti–C": [109, 110]}, "centre's_charge_e": {"intrinsic": 1.45, "Bader": 1.96}, "dipole_moment_D": 0.01, "highest_filled_level_eV": -7.53, "orbital_gap_eV": 6.23, "zero_point_energy_kJ_per_mol": 356.3, "entropy_at_298_K_J_per_mol_K": 414, "strongest_harmonic_infrared_bands_[cm⁻¹,km/mol]": [[595, 367], [1141, 63], [1405, 34], [1414, 9], [3108, 55]], "atoms_Å": "Ti 0.000 0.000 0.000; C -1.450 0.609 1.335; H -1.311 0.111 2.301; H -1.393 1.692 1.488; H -2.447 0.362 0.954; C 1.651 1.224 0.182; H 1.482 2.171 -0.341; H 1.852 1.437 1.237; H 2.533 0.739 -0.251; C 0.549 -1.945 0.411; H 1.333 -1.964 1.176; H 0.932 -2.432 -0.492; H -0.311 -2.516 0.778; C -0.730 0.121 -1.926; H 0.089 0.306 -2.629; H -1.225 -0.815 -2.205; H -1.454 0.939 -2.009"}}, {"species": "TiMe3", "name": "trimethyltitanium", "formula": "C3H9Ti", "spin": "doublet", "⟨S²⟩_in_ωB97M-V": 0.755, "starts_relaxed": {"by the learned potential": 16, "by DFT, until clearly higher": 1}, "in_PBE0-D3(BJ)": {"bonds_to_the_centre": [{"ligand": "Me", "count": 3, "distances_Å": {"Ti–C": 2.082}, "bond_order": 0.86, "relaxed_force_constant_N_per_m": 181, "ligand's_intrinsic_charge_e": -0.42}], "angles_degrees": {"C–Ti–C": [117]}, "centre's_charge_e": {"intrinsic": 1.25, "Bader": 1.65}, "centre's_intrinsic_spin_population": 1.11, "dipole_moment_D": 1.02, "highest_filled_level_eV": -5.66, "orbital_gap_eV": 4.39, "zero_point_energy_kJ_per_mol": 264.2, "entropy_at_298_K_J_per_mol_K": 382, "strongest_harmonic_infrared_bands_[cm⁻¹,km/mol]": [[515, 29], [586, 227], [1136, 48], [1413, 19], [3113, 22]], "atoms_Å": "Ti 0.000 0.000 0.000; C -0.768 -1.693 0.938; H -1.626 -1.392 1.555; H -1.118 -2.442 0.221; H -0.030 -2.161 1.598; C -0.283 0.152 -2.057; H -0.589 -0.803 -2.496; H -1.083 0.882 -2.250; H 0.619 0.499 -2.569; C 1.762 0.793 0.777; H 2.466 1.087 -0.008; H 1.513 1.691 1.360; H 2.263 0.088 1.448"}}, {"species": "Me", "name": "methyl radical", "formula": "CH3", "smiles": "[CH3]", "spin": "doublet", "⟨S²⟩_in_ωB97M-V": 0.753}], "run_times": ["search over shapes, conformers and spins, with the learned potential OrbMol-v2, 3 runs (4 to 17 atoms): 14 to 61 s each on 4 vCPUs (AMD EPYC).", "PBE0-D3(BJ) relaxations and vibrations, in the DFT code (17 atoms): 216 s on 8 vCPUs (AMD EPYC).", "single points in four functionals, with PBE0's charges and bond orders, in the DFT code (17 atoms): 95 s on 8 vCPUs (AMD EPYC).", "PBE0-D3(BJ) relaxations and vibrations, in the DFT code, 2 runs (4 to 13 atoms): 14 to 225 s each on 4 vCPUs (AMD EPYC, Intel Xeon).", "single points in four functionals, with PBE0's charges and bond orders, in the DFT code, 2 runs (4 to 13 atoms): 15 to 203 s each on 4 vCPUs (AMD EPYC).", "CCSD(T) in a triple-zeta basis, and MP2 in a quadruple-zeta one, in the DFT code, 2 runs (13 to 17 atoms): 107 to 488 s each on 16 vCPUs (AMD EPYC).", "CCSD(T) in a triple-zeta basis, and MP2 in a quadruple-zeta one, in the DFT code (4 atoms): 4 s on 4 vCPUs (AMD EPYC).", "PBE0-D3(BJ) single points of the two unrelaxed fragments, in the DFT code (13 atoms): 18 s on 4 vCPUs (AMD EPYC)."]}